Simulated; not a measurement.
{"series": "RuF5* + AlH3* → AlH3F* + RuF4*, on the clean faces of conductors", "what_changes": "the face", "about": "These values are gathered from the members' own records, and the series may have further members that aren't given here. A pair of members is compared in the methods that have both. The methods disagree on it if two put it in opposite orders, each by more than any stated margin, and it's otherwise too close to tell if one is within that margin. Signs are counted likewise. A percentage is null where the mean size is within the margin. Agreement between methods doesn't show that they're right.", "quantities": [{"quantity": "the reaction's energy, in eV", "methods_and_checks": ["Plane-wave PAW DFT. rev-vdW-DF2 made the structures and vibrations, from starts that learned potentials proposed, and r²SCAN+rVV10, optB88-vdW and RPBE are single points on those structures. optB88-vdW is close kin to rev-vdW-DF2, so their agreement shows little, and RPBE has no dispersion, so it binds large fragments too weakly. A star marks what is adsorbed. Each fragment is alone in its cell on a clean face, where a film that grows is crowded and rough. Energies are electronic, with no zero-point energy unless they say so. Against 9 binding energies of H, O and small molecules on Ru, Rh and Ir, derived from measurements, the mean absolute error was 0.33 eV (29% of the mean size) in rev-vdW-DF2, 0.49 (43%) in r²SCAN+rVV10, 0.33 (29%) in optB88-vdW and 0.29 (25%) in RPBE. In rev-vdW-DF2, all of them were too strong. RPBE's error is mostly that of NH₃ and two alkanes, which it binds too weakly or not at all. In rev-vdW-DF2, 7 differences between them of over 0.2 eV (0.61 on average) were 25% off, and 100% had the right sign. So rev-vdW-DF2 missed our pass mark (0.2 eV and 25%, with differences under 50% off and 85% right in sign). Trends between faces are barely tested. No measured case had a halogen, a precursor or a large ligand, or was on Mo or a compound. In all 26 whole reactions that were checked against tabulated enthalpies (of metal halides, carbonyls and RuO₄), all four methods put the way from the gaseous precursor to the film too far uphill, by a mean 1.6 to 1.9 eV a molecule (47% to 57% of the mean size). Their spread doesn't show this error, and how it's shared among the steps is unknown."], "members": [{"member": "Ru(0001)", "rev-vdW-DF2": -2.23, "r²SCAN+rVV10": -2.34, "optB88-vdW": -2.26, "RPBE": -2.24}, {"member": "RuAl(100)", "rev-vdW-DF2": -2.38, "r²SCAN+rVV10": -2.52, "optB88-vdW": -2.39, "RPBE": -2.24}, {"member": "RuAl(110)", "note": "RuF4* has a moment, but r²SCAN+rVV10 would make the whole slab a magnet. So that method ran without spin, and its energy includes rev-vdW-DF2's change with spin, of -0.00 eV.", "rev-vdW-DF2": -1.55, "r²SCAN+rVV10": -1.49, "optB88-vdW": -1.63, "RPBE": -1.46}], "agreement": {"margin": 0.05, "all methods but RPBE": {"on_each_member's_sign": {"agree": 3, "disagree": 0}, "on_each_pair's_order": {"agree": 3, "disagree": 0}}, "all methods": {"on_each_member's_sign": {"agree": 3, "disagree": 0}, "on_each_pair's_order": {"agree": 2, "disagree": 0, "too_close_to_tell": 1}}, "r²SCAN+rVV10 against rev-vdW-DF2": {"on_each_member's_sign": {"agree": 3, "disagree": 0}, "on_each_pair's_order": {"agree": 3, "disagree": 0}, "mean_difference": -0.0633, "mean_absolute_difference_as_percent_of_the_mean_size": 5.0, "mean_absolute_difference_in_changes_between_members_as_percent_of_their_mean_size": 24.1}, "optB88-vdW against rev-vdW-DF2": {"on_each_member's_sign": {"agree": 3, "disagree": 0}, "on_each_pair's_order": {"agree": 3, "disagree": 0}, "mean_difference": -0.04, "mean_absolute_difference_as_percent_of_the_mean_size": 1.9, "mean_absolute_difference_in_changes_between_members_as_percent_of_their_mean_size": 8.4}, "RPBE against rev-vdW-DF2": {"on_each_member's_sign": {"agree": 3, "disagree": 0}, "on_each_pair's_order": {"agree": 2, "disagree": 0, "too_close_to_tell": 1}, "mean_difference": 0.0733, "mean_absolute_difference_as_percent_of_the_mean_size": 3.9, "mean_absolute_difference_in_changes_between_members_as_percent_of_their_mean_size": 18.1}}}, {"quantity": "the barrier, as the rise from the reactants to the highest of them, the top and the products, in eV", "methods_and_checks": ["Plane-wave PAW DFT. rev-vdW-DF2 made the structures and vibrations, from starts that learned potentials proposed, and r²SCAN+rVV10, optB88-vdW and RPBE are single points on those structures. optB88-vdW is close kin to rev-vdW-DF2, so their agreement shows little, and RPBE has no dispersion, so it binds large fragments too weakly. A star marks what is adsorbed. Each fragment is alone in its cell on a clean face, where a film that grows is crowded and rough. Energies are electronic, with no zero-point energy unless they say so. Against 15 barriers of small molecules on Ru, Rh, Ir and NiAl, derived from measurements (three are those of functionals that match molecular beams, one of them RPBE), the mean absolute error was 0.41 eV (46% of the mean size) in rev-vdW-DF2, 0.50 (55%) in r²SCAN+rVV10, 0.35 (39%) in optB88-vdW and 0.16 (18%) in RPBE. On average rev-vdW-DF2 put the 7 from the gas 0.56 eV (77%) too low, the 5 splittings on the surface 0.29 eV (31%) too low and the 3 recombinations 0.28 eV (22%) too high. In rev-vdW-DF2, 29 differences between them of over 0.2 eV (0.87 on average) were 58% off, and 86% had the right sign. So rev-vdW-DF2 missed our pass mark (0.2 eV and 25%, with differences under 50% off and 85% right in sign). RPBE met it. Trends between faces are barely tested. No measured case had a halogen, a precursor or a large ligand, or was on Mo or a silicide. In all 26 whole reactions that were checked against tabulated enthalpies (of metal halides, carbonyls and RuO₄), all four methods put the way from the gaseous precursor to the film too far uphill, by a mean 1.6 to 1.9 eV a molecule (47% to 57% of the mean size). Their spread doesn't show this error, and how it's shared among the steps is unknown."], "members": [{"member": "Ru(0001)", "r²SCAN+rVV10": 0.28, "optB88-vdW": 0.2, "RPBE": 0.32}, {"member": "RuAl(100)", "rev-vdW-DF2": 0.8, "r²SCAN+rVV10": 0.93, "optB88-vdW": 0.76, "RPBE": 0.78}, {"member": "RuAl(110)", "note": "RuF4* has a moment, but r²SCAN+rVV10 would make the whole slab a magnet. So that method ran without spin, and its energy includes rev-vdW-DF2's change with spin, of -0.00 eV. The minimum just before the top, with the reactants side by side, lies 0.19 eV below them apart, so the barrier from there is that much higher.", "rev-vdW-DF2": 0.0, "r²SCAN+rVV10": 0.0, "optB88-vdW": 0.0, "RPBE": 0.0}]}]}